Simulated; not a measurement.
{"formula": "MgMn3TiO8", "space_group": "C2/m", "property": "band gap", "method": {"name": "HSE06, without phonons or spin–orbit coupling", "program": "dft", "known_error": "In our tests on 44 magnetic insulators of 3d metals, HSE06 missed the measured gap, mostly an edge of absorption, by 0.7 eV on average, and was usually too wide."}, "notes": ["Whether the gap is direct is judged in the zone of the magnetic cell, which is twice as large as the crystal's primitive cell and folds its bands.", "The remaining notes are on the crystal's structure and ground state.", "r²SCAN+U can choose the wrong magnetic order, or give one to a crystal that really has none."], "caution": "The crystal's structure or ground state is in some doubt; see the notes after the results.", "structure": {"cell": {"a": 10.163, "b": 5.827, "c": 6.212, "beta": 124.22}, "sites": [["Mg", "2a", 0, 0, 0], ["Mn", "2d", 0, 0.5, 0.5], ["Mn", "4e", 0.25, 0.25, 0], ["Ti", "2b", 0, 0.5, 0], ["O", "4i", 0.2457, 0, 0.1953], ["O", "4i", 0.2637, 0, 0.8089], ["O", "8j", 0.0238, 0.2635, 0.8022]], "relaxed_in": "r²SCAN+U (U = 1.7 eV on Mn and 1.4 eV on Ti)", "starting_structure": "a calculated one from the Materials Project"}, "values": {"band_gap_eV": 2.38, "gap_type": "indirect", "least_direct_gap_eV": 2.41, "sizes_of_the_largest_moments_within_atomic_spheres_μB": {"Mn": 4.28}}, "ground_state": {"method": "r²SCAN+U", "program": "dft", "energy_above_hull_meV_per_atom": 102, "band_gap_eV": 1.34, "magnetic_order": "antiferromagnetic"}, "notes_on_the_results": {"notes": ["The remaining notes are on the crystal's structure and ground state.", "Another structure of this formula, one from the Materials Project in space group Cm, lies 10 meV per atom below the crystal.", "In rougher runs, whose k-points may differ, another magnetic order lies only 1.3 meV per Mn above the one that is given, and has a gap in r²SCAN+U that is about 0.3 eV narrower."]}, "run_times": {"this_property": ["HSE06 single point with band energies (26 atoms, 24 k-points, bands at 6 k-points, spin-polarised): 97 s on 16 vCPUs (Intel Xeon)."]}}